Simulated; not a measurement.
{"formula": "YAuTe2", "space_group": "Amm2", "property": "electric field gradients and quadrupole couplings", "method": {"name": "r²SCAN+rVV10", "program": "dft", "known_error": "These runs use's own PAW data, which differ from the ground state's."}, "notes": ["The gradients are for atoms at rest. Vzz is the tensor's principal value of largest size. A coupling is the size of eQVzz/h, for the isotope's tabulated quadrupole moment Q (Stone, IAEA, INDC(NDS)-0833, 2021). A site's number counts its element's sites in the structure's order.", "Spin–orbit coupling is left out, which can move the gradients at and beside Au and Te. In our tests it moved some heavy elements' by next to nothing, and Bi's in Bi₂Se₃ by over half."], "caution": "Some of these results are doubtful; see the notes after them.", "structure": {"cell": {"a": 4.051, "b": 4.036, "c": 13.188}, "sites": [["Y", "2a", 0, 0, 0], ["Au", "2b", 0.5, 0, 0.1843], ["Te", "2a", 0, 0, 0.6827], ["Te", "2b", 0.5, 0, 0.4094]], "relaxed_in": "r²SCAN+rVV10", "starting_structure": "a calculated one from the Alexandria database"}, "values": {"sites": {"Y": {"Vzz_1e21_V_per_m2": 4.03, "asymmetry": 0.1}, "Au": {"Vzz_1e21_V_per_m2": 2.19, "asymmetry": 0.39, "Vzz_axis": "along b", "isotope": "197Au", "quadrupole_coupling_size_MHz": 29.0, "highest_NQR_line_MHz": 14.9}, "Te1": {"Vzz_1e21_V_per_m2": -51.1, "asymmetry": 0.21}, "Te2": {"Vzz_1e21_V_per_m2": 4.74, "asymmetry": 0.47}}}, "ground_state": {"method": "r²SCAN+rVV10", "program": "dft", "energy_above_hull_meV_per_atom": 43, "magnetic_order": "none"}, "notes_on_the_results": {"notes": ["At Au, a coarser mesh of k-points changes the gradient by 11%.", "By Löwdin's projections in the DFT code, Au's d orbitals hold 9.66 electrons, and dxy + dx²−y² − (dxz + dyz)/2 − dz² is +0.02, with z along the axis of Vzz. These counts move charge from anions to cations, so they compare only between sites with like neighbours, and to about 0.03 electron. A positive imbalance makes Vzz more positive, but uneven p orbitals, which aren't counted, often outweigh it.", "The gradient at Au is less sure than the known error says. Those of linear gold(I) were 11 to 38% too small, and those of square-planar gold(III) up to 1.9 mm/s off, most of all where the measured one is near zero.", "At Y, Te1 and Te2, a coarser mesh of k-points may change the gradient by up to a quarter, or by 0.04 × 10²¹ V/m² where it is small."]}, "run_times": {"this_property": ["r²SCAN+rVV10 single point with electric field gradients (4 atoms, 9,600 k-points): 2.9 min on 4 vCPUs (Intel Xeon).", "r²SCAN+rVV10 single point with electric field gradients on a coarser k-mesh as a check (4 atoms, 3,900 k-points): 2.6 min on 4 vCPUs (Intel Xeon).", "r²SCAN+rVV10 single point (4 atoms, 1,944 k-points): 19 s on 16 vCPUs (AMD EPYC).", "Together these used 27 vCPU-minutes."]}}